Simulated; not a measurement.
{"material": "amorphous SiO₂/largely crystalline HfO₂ with an oxide layer of 50% Mg and 50% Zr", "family": "dipole layers between amorphous silica and largely crystalline hafnia", "design": {"dopant": "Zr", "codopant": "Mg", "share": 50}, "added_cations_1e14_per_cm2": {"Mg": 3.63, "Zr": 3.63}, "method": "Learned potentials made this structure. NEP89 quenched the two films, and PET-MAD relaxed them, and then, with every mass set to 25 u, melted the middle of the stack at 5000 K, held it at 3200 K for 4.5 ps, cooled it to 1400 K in 9 ps and then to 100 K, and relaxed it. r²SCAN at 500 eV (PAW, Γ point, dipole correction) then relaxed it for up to 12 steps, towards 0.12 eV/Å. Atoms tagged 0 stayed where the potentials put them, and those tagged 2 moved as one body. The undoped stacks' and crystalline oxides' values were calculated beforehand in the DFT code, with the same PAW files. A threshold shift is the vacuum step of a blank, which is the same stack with a layer of HfO₂, less this stack's.", "check_against_measurements": "This method missed its check: for six elements, differences between mean shifts were 0.32 V off, where 0.25 was allowed and predicting no change gives 0.44. That supports a large change's direction, and not its size. The other quantities are unchecked. No measured shift was compared for Zr.", "limits": "There is no silicon channel, gate metal or fixed charge, and the layer was put at the interface by hand. The potentials have no explicit long-range electrostatics. PET-MAD's energies favour large dipoles more than r²SCAN's do, so it probably exaggerates differences between layers. The slab's free faces can set its gap. The melt's height is fixed by an assumed volume for each oxide, which the added thickness mostly repeats.", "note": "This is one small glass. Its step scatters from glass to glass by 0.6 to 1.2 V, depending on the layer, so only the mean of many is a prediction. A state's shares are as the DFT code divides it among the atoms, and another division would give other shares.", "zero_of_the_shifts": "The blank only adds HfO₂ to HfO₂, which should shift nothing, yet its vacuum step lies 0.26 ± 0.05 V from that of the stack with no layer, for an unknown cause. So the zero of these shifts is unsure by about that much, and those from the blank were mostly more negative than the measured ones. This layer's mean shift is negative from the blank and positive from the stack with no layer, so the calculation doesn't show which way it moves a threshold.", "threshold_shift_of_all_cells_V": {"mean": -0.186, "standard_error": 0.068, "cells": 127, "mean_from_the_stack_with_no_layer": 0.075}, "r2SCAN": {"vacuum_step_hafnia_less_silica_eV": -1.3, "slab_gap_eV": 3.728, "highest_filled_state_shares": {"O": 0.93, "Si": 0.0, "Hf": 0.06, "Zr": 0.01, "Mg": 0.0}, "lowest_empty_state_shares": {"O": 0.37, "Si": 0.01, "Hf": 0.08, "Zr": 0.52, "Mg": 0.02}, "threshold_shift_V": -0.245, "largest_force_left_eV_per_angstrom": 0.117, "dopants": {"Mg": {"effective_coordination_number": 3.96, "oxygen_bond_angstrom": 2.024, "share_of_its_oxygens_on_Si": 0.47, "share_of_its_oxygens_on_Hf": 0.53}, "Zr": {"effective_coordination_number": 4.91, "oxygen_bond_angstrom": 2.062, "share_of_its_oxygens_on_Si": 0.28, "share_of_its_oxygens_on_Hf": 0.61}}, "Si_O_Si_bridges": 41, "oxygens_on_one_Si": 14, "O_O_bonds": 0}, "structure_from_the_learned_potentials": {"cell_angstrom": [10.5, 10.5, 29.0], "elements": "O Si Si Si O O O Si O O O O O O O Si O O Si Si O O Si O O Si O O Si O Si O Si O Si O O O Si O O O O O Si Si O O O Si O O O O Si O O Si O O O O O Si O Si O Si Si Si O O O O O Hf O Hf O O Hf Hf Hf Hf Hf O O O Hf O O O O Hf O Hf O O O O O O O O O O O O O Hf O Hf Hf O Hf Hf O O O O Hf Hf O O O Hf O O Hf O Hf Hf Hf O O O Hf O O O O Hf O O O O O O Zr O Zr O O Mg O Mg O O Zr O Mg O Zr Mg", "tags": "11101010011010101100010010001110100001111110111101101010100001010011101011112111111121212122222122121222122212212221111121112221112222112212212111111111111111111111", "positions_angstrom": [[1.043, 5.994, 13.276], [6.34, 10.274, 10.203], [3.371, 9.024, 13.343], [6.634, 8.382, 7.708], [4.859, 0.379, 16.305], [3.826, 2.789, 9.022], [6.804, 9.503, 11.583], [9.465, 2.589, 8.475], [0.504, 2.255, 8.011], [6.543, 6.621, 13.723], [3.899, 7.461, 13.102], [0.215, 10.23, 7.969], [4.884, 0.523, 10.179], [9.564, 5.928, 6.288], [7.276, 1.08, 10.084], [0.152, 10.073, 6.333], [2.773, 9.535, 11.933], [5.584, 3.152, 10.992], [8.408, 1.641, 6.038], [4.251, 2.934, 7.483], [5.741, 6.997, 7.709], [4.676, 9.737, 13.889], [5.97, 5.375, 7.63], [7.142, 5.053, 6.567], [6.96, 5.22, 11.554], [5.689, 0.572, 6.3], [8.088, 7.968, 7.164], [10.138, 7.206, 8.598], [1.337, 10.11, 11.377], [0.745, 8.611, 10.813], [5.754, 4.754, 10.546], [8.391, 1.663, 7.673], [4.408, 2.102, 10.42], [6.766, 9.087, 9.15], [2.854, 0.858, 6.346], [1.548, 0.157, 5.674], [4.211, 0.313, 5.63], [1.426, 0.637, 10.143], [10.226, 7.429, 10.226], [9.042, 5.358, 13.148], [4.378, 5.544, 10.66], [8.766, 7.758, 10.86], [0.509, 3.602, 12.247], [4.683, 4.481, 7.183], [0.003, 5.154, 12.315], [4.879, 6.435, 14.03], [6.717, 4.028, 13.966], [9.434, 2.355, 10.084], [3.076, 2.492, 6.421], [8.598, 1.293, 10.989], [8.369, 1.6, 12.537], [6.43, 4.784, 9.066], [0.134, 5.942, 10.88], [9.149, 4.119, 8.079], [7.352, 5.212, 13.108], [2.651, 0.53, 7.956], [4.269, 5.073, 13.358], [9.586, 7.378, 7.065], [9.504, 0.503, 5.64], [8.792, 3.213, 5.64], [6.974, 1.133, 5.45], [3.513, 2.18, 11.767], [6.045, 9.573, 6.795], [5.583, 0.152, 14.872], [5.433, 1.809, 7.337], [8.686, 4.574, 6.585], [9.288, 10.292, 10.985], [8.4, 9.097, 11.716], [0.928, 2.278, 13.212], [1.196, 0.878, 8.59], [8.799, 9.003, 13.26], [10.424, 8.464, 6.168], [8.334, 2.613, 19.878], [3.199, 2.34, 17.908], [1.394, 4.883, 19.517], [8.045, 6.104, 17.641], [10.124, 1.203, 21.735], [3.204, 3.793, 19.41], [4.9, 7.744, 19.931], [8.062, 1.854, 15.923], [5.052, 1.169, 18.124], [9.833, 4.262, 19.374], [1.196, 1.291, 18.378], [6.575, 8.919, 19.377], [6.624, 4.982, 23.124], [0.97, 7.563, 16.385], [4.876, 8.934, 23.488], [4.9, 2.512, 19.893], [4.876, 7.566, 22.018], [3.036, 4.919, 17.524], [3.12, 3.732, 21.538], [6.624, 6.45, 21.729], [10.128, 3.732, 21.541], [10.124, 4.981, 23.126], [3.122, 1.203, 21.732], [4.5, 3.0, 13.412], [4.871, 3.685, 23.488], [1.377, 8.931, 23.49], [8.363, 8.139, 19.755], [10.123, 6.451, 21.733], [4.65, 10.179, 19.348], [1.376, 3.684, 23.5], [1.373, 0.874, 23.55], [8.374, 0.877, 23.549], [3.247, 7.503, 17.915], [8.37, 6.129, 23.547], [6.631, 3.73, 21.54], [4.875, 0.875, 23.542], [6.497, 7.525, 17.836], [4.875, 2.316, 22.017], [6.632, 8.979, 21.534], [2.473, 3.21, 16.065], [1.374, 7.566, 22.015], [1.373, 6.128, 23.547], [8.375, 7.568, 22.015], [1.541, 6.346, 18.105], [6.396, 2.588, 17.784], [6.387, 5.108, 16.951], [2.011, 9.901, 18.115], [1.326, 7.775, 19.736], [10.124, 10.228, 23.121], [3.188, 8.811, 19.429], [10.397, 2.768, 18.043], [1.012, 4.716, 15.933], [3.126, 6.452, 21.733], [6.626, 10.231, 23.119], [10.126, 8.98, 21.534], [7.03, 9.946, 14.996], [6.649, 3.913, 19.379], [9.953, 0.235, 18.543], [1.373, 2.319, 22.024], [8.376, 2.32, 22.022], [3.123, 10.227, 23.119], [8.379, 3.686, 23.499], [9.955, 9.992, 15.508], [10.05, 6.007, 18.127], [3.123, 4.98, 23.124], [6.628, 1.202, 21.73], [7.021, 0.182, 18.455], [4.876, 6.128, 23.55], [8.378, 8.934, 23.491], [4.835, 6.244, 17.543], [3.123, 8.979, 21.533], [2.214, 9.121, 14.447], [1.592, 1.298, 16.316], [4.337, 3.33, 15.462], [10.317, 2.152, 14.353], [8.716, 6.73, 15.746], [8.802, 0.787, 14.391], [8.034, 5.395, 19.704], [1.266, 9.725, 16.045], [2.357, 2.723, 13.97], [4.607, 6.685, 15.563], [6.519, 3.36, 15.861], [4.907, 5.027, 19.275], [3.088, 5.96, 11.993], [8.381, 4.019, 17.809], [1.678, 2.31, 19.982], [0.129, 6.235, 15.171], [0.918, 0.744, 12.541], [7.732, 8.146, 14.661], [5.705, 1.56, 14.068], [8.476, 1.713, 17.901], [10.088, 9.012, 19.566]]}, "structure_after_r2SCAN": {"cell_angstrom": [10.5, 10.5, 29.0], "elements": "O Si Si Si O O O Si O O O O O O O Si O O Si Si O O Si O O Si O O Si O Si O Si O Si O O O Si O O O O O Si Si O O O Si O O O O Si O O Si O O O O O Si O Si O Si Si Si O O O O O Hf O Hf O O Hf Hf Hf Hf Hf O O O Hf O O O O Hf O Hf O O O O O O O O O O O O O Hf O Hf Hf O Hf Hf O O O O Hf Hf O O O Hf O O Hf O Hf Hf Hf O O O Hf O O O O Hf O O O O O O Zr O Zr O O Mg O Mg O O Zr O Mg O Zr Mg", "tags": "11101010011010101100010010001110100001111110111101101010100001010011101011112111111121212122222122121222122212212221111121112221112222112212212111111111111111111111", "positions_angstrom": [[1.037, 5.86, 13.188], [6.303, 10.267, 10.184], [3.378, 8.932, 13.211], [6.634, 8.382, 7.708], [4.768, 0.281, 16.115], [3.826, 2.789, 9.022], [6.76, 9.501, 11.564], [9.465, 2.589, 8.475], [0.504, 2.255, 8.011], [6.504, 6.58, 13.653], [3.866, 7.358, 13.034], [0.215, 10.23, 7.969], [4.845, 0.497, 10.139], [9.564, 5.928, 6.288], [7.223, 1.082, 10.035], [0.152, 10.073, 6.333], [2.804, 9.491, 11.81], [5.548, 3.121, 10.998], [8.408, 1.641, 6.038], [4.251, 2.934, 7.483], [5.741, 6.997, 7.709], [4.706, 9.594, 13.748], [5.97, 5.375, 7.63], [7.142, 5.053, 6.567], [6.945, 5.179, 11.519], [5.689, 0.572, 6.3], [8.088, 7.968, 7.164], [10.138, 7.206, 8.598], [1.337, 10.06, 11.345], [0.694, 8.581, 10.824], [5.726, 4.72, 10.53], [8.391, 1.663, 7.673], [4.382, 2.069, 10.397], [6.766, 9.087, 9.15], [2.854, 0.858, 6.346], [1.548, 0.157, 5.674], [4.211, 0.313, 5.63], [1.4, 0.618, 10.136], [10.182, 7.409, 10.215], [9.03, 5.32, 13.095], [4.34, 5.484, 10.621], [8.712, 7.726, 10.819], [0.455, 3.522, 12.121], [4.683, 4.481, 7.183], [-0.033, 5.071, 12.217], [4.848, 6.364, 13.998], [6.725, 4.001, 13.946], [9.408, 2.341, 10.069], [3.076, 2.492, 6.421], [8.548, 1.271, 10.932], [8.315, 1.601, 12.468], [6.43, 4.784, 9.066], [0.072, 5.907, 10.822], [9.149, 4.119, 8.079], [7.326, 5.186, 13.07], [2.651, 0.53, 7.956], [4.263, 4.999, 13.314], [9.586, 7.378, 7.065], [9.504, 0.503, 5.64], [8.792, 3.213, 5.64], [6.974, 1.133, 5.45], [3.451, 2.129, 11.709], [6.045, 9.573, 6.795], [5.552, 0.08, 14.714], [5.433, 1.809, 7.337], [8.686, 4.574, 6.585], [9.218, 10.266, 10.931], [8.349, 9.068, 11.668], [0.884, 2.231, 13.128], [1.196, 0.878, 8.59], [8.758, 8.943, 13.204], [10.424, 8.464, 6.168], [8.248, 2.487, 19.631], [3.128, 2.202, 17.718], [1.328, 4.724, 19.252], [8.002, 6.124, 17.615], [10.032, 1.02, 21.482], [3.135, 3.655, 19.207], [4.798, 7.532, 19.57], [8.015, 1.806, 15.769], [4.971, 1.052, 17.936], [9.767, 4.135, 19.149], [1.1, 1.172, 18.145], [6.482, 8.831, 19.126], [6.532, 4.799, 22.871], [0.817, 7.5, 16.174], [4.784, 8.751, 23.235], [4.825, 2.351, 19.66], [4.784, 7.383, 21.765], [3.078, 4.785, 17.362], [3.028, 3.548, 21.285], [6.532, 6.267, 21.476], [10.036, 3.548, 21.288], [10.032, 4.797, 22.874], [3.03, 1.019, 21.48], [4.492, 2.937, 13.324], [4.779, 3.502, 23.236], [1.285, 8.748, 23.237], [8.27, 7.924, 19.401], [10.031, 6.267, 21.481], [4.572, 10.006, 19.108], [1.284, 3.501, 23.248], [1.281, 0.69, 23.298], [8.282, 0.694, 23.296], [3.075, 7.4, 17.636], [8.278, 5.946, 23.294], [6.539, 3.546, 21.288], [4.783, 0.692, 23.29], [6.429, 7.554, 17.545], [4.783, 2.133, 21.764], [6.54, 8.796, 21.282], [2.461, 3.133, 15.925], [1.282, 7.382, 21.762], [1.281, 5.944, 23.295], [8.283, 7.384, 21.763], [1.476, 6.128, 17.769], [6.344, 2.446, 17.594], [6.283, 5.011, 17.149], [1.906, 9.784, 17.916], [1.249, 7.628, 19.526], [10.032, 10.044, 22.868], [3.049, 8.667, 19.174], [10.321, 2.643, 17.814], [1.002, 4.764, 15.949], [3.034, 6.268, 21.48], [6.534, 10.048, 22.867], [10.034, 8.797, 21.281], [7.007, 9.915, 14.908], [6.558, 3.823, 19.125], [9.868, 0.104, 18.364], [1.281, 2.135, 21.771], [8.284, 2.137, 21.769], [3.031, 10.044, 22.867], [8.287, 3.502, 23.246], [9.908, 9.963, 15.394], [9.981, 5.946, 18.013], [3.031, 4.796, 22.872], [6.536, 1.018, 21.477], [6.947, 0.069, 18.261], [4.784, 5.944, 23.298], [8.286, 8.751, 23.238], [4.771, 6.253, 17.613], [3.031, 8.796, 21.28], [2.184, 9.029, 14.267], [1.573, 1.196, 16.104], [4.327, 3.202, 15.359], [10.268, 2.151, 14.265], [8.611, 6.643, 15.653], [8.761, 0.742, 14.278], [7.984, 5.24, 19.57], [1.226, 9.628, 15.855], [2.304, 2.724, 13.858], [4.619, 6.573, 15.537], [6.57, 3.386, 15.83], [4.786, 4.906, 19.249], [3.043, 5.852, 11.972], [8.349, 3.978, 17.563], [1.59, 2.148, 19.752], [-0.007, 6.145, 15.022], [0.887, 0.665, 12.523], [7.658, 8.106, 14.621], [5.665, 1.455, 13.87], [8.412, 1.578, 17.729], [10.023, 8.818, 19.3]]}, "run_times": ["melt and quench of 2 cells with the learned potential PET-MAD, 64 runs (164 atoms): 2,145 to 4,724 s each on 4 vCPUs (AMD EPYC, Intel Xeon).", "r²SCAN relaxation, 127 runs (164 atoms): 98 to 1,416 s each on 16 vCPUs (AMD EPYC, Intel Xeon).", "HSE06 single point, 4 runs (164 atoms): 370 to 740 s each on 16 vCPUs (AMD EPYC, Intel Xeon)."]}